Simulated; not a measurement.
{"formula": "V6NiRu5", "space_group": "Imm2", "property": "magnetic ground state among collinear orders", "method": {"name": "r²SCAN", "program": "dft", "known_error": "On metals of V to Ni other than oxides and halides in our tests, it told rightly whether a magnet has a net moment or is an antiferromagnet in 82 of 96, made strong magnets' net moments 14% too large on average, and gave moments to 13 of 22 that have no magnetic order. Its competing phases and elements may have used any of our builds. Put on one zero, their energies agreed within 0.13 meV per atom in nine of ten, but about one magnetic run in fifty ended in another state."}, "notes": ["The moments are spins alone, and a site's is that within a sphere whose radius is about 0.4 of its atom's shortest bond.", "A label such as V4 counts that element's sites, in the structure's order.", "Plain r²SCAN's moments in the antiferromagnetic metals that we tested were about right where the measured ones are large, but 1 to 2 μB too high where those are about 2 μB or less. Plain r²SCAN also gives moments, small or large, to many metals that have no magnetic order."], "caution": "Some of these results are doubtful; see the notes after them.", "values": {"magnetic_order": "antiferromagnetic", "kind_of_order_is_decided_in_this_method": true, "net_moment_μB_per_formula_unit": 0.0, "site_moments_μB": {"V4": [0.64, -0.64], "V3": [0.09, -0.09]}, "list_of_orders": [{"order": "the ground state's order (spins opposed in all of the V4–V4 pairs at 3.35 Å, none at 4.05 Å, all at 4.65 Å and none at 6.56 Å)", "energy_meV_per_magnetic_atom": -4.2}, {"order": "spins opposed in none of the V4–V4 pairs at 3.35 Å, all at 4.05 Å, half at 4.65 Å and all at 6.56 Å (0.4 μB on V)", "energy_meV_per_magnetic_atom": -3.0}, {"order": "spins opposed in all of the V4–V4 pairs at 3.35 Å, none at 4.05 Å, none at 4.65 Å and none at 6.56 Å (0.5 μB on V)", "energy_meV_per_magnetic_atom": -2.3}, {"order": "spins opposed in none of the V4–V4 pairs at 3.35 Å, all at 4.05 Å, half at 4.65 Å and none at 6.56 Å (0.4 μB on V)", "energy_meV_per_magnetic_atom": -1.7}, {"order": "no moments", "energy_meV_per_magnetic_atom": 0}]}, "structure": {"cell": {"a": 4.053, "b": 11.926, "c": 6.551}, "sites": [["V", "2a", 0, 0, 0], ["V", "2a", 0, 0, 0.4973], ["V", "4d", 0, 0.315, 0.5048], ["V", "4d", 0, 0.3588, 0.0035], ["Ni", "2b", 0, 0.5, 0.7134], ["Ru", "2b", 0, 0.5, 0.2902], ["Ru", "4d", 0, 0.1606, 0.238], ["Ru", "4d", 0, 0.1706, 0.7784]], "relaxed_in": "r²SCAN", "starting_structure": "a calculated one from the Alexandria database"}, "ground_state": {"method": "r²SCAN", "program": "dft", "energy_above_hull_meV_per_atom": 51}, "notes_on_the_results": {"notes": ["By their coarse meshes of k-points, the list's energies can be several meV off.", "The crystal's relaxation began in space group Immm with 12 atoms in the primitive cell, and didn't keep that symmetry.", "Spins are opposed in all of the V4–V4 pairs at 3.37 Å and in none at 4.05 Å. The spins form alternating (010) layers, 2.6 to 3.4 Å apart. Only some starts reach its moments, and DFT often gives such a metal moments that the real one lacks, so this one's may not be real.", "This is the lowest state found from 11 collinear starts. The list's distances and energies, per magnetic atom, are from rougher runs with fewer k-points, on the structure relaxed from parallel spins. With the two compared states relaxed and with the full k-points, this state lies 4.9 meV per magnetic atom below the state without moments. The atoms that count as magnetic here are 1/3 of the V."]}}